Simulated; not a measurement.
{"material": "amorphous Si₆₂Y₃₈ oxide", "family": "silicate glasses and oxynitrides", "design": {"base": "Si", "second": "Y", "second_percent": 38, "third": null, "third_percent": 0, "fourth": null, "fourth_percent": 0, "nitrogen": 0}, "nominal_atomic_percent": {"O": 64.41, "Si": 22.06, "Y": 13.52}, "method": "One cell of this glass, which learned potentials quenched from the melt and DFT then relaxed. One cell's values scatter about the glass's. Springs kept the hot anions from pairing. So fast a quench leaves more disorder than a real glass has, and the composition may really crystallise or unmix. VASP then calculated the cells in r²SCAN+rVV10 at one k-point, without spin. A cell counts as relaxed if no force is over 0.15 eV/Å. A learned potential proposes how the ions follow a strain or a field, and directions in which it slides are pinned. That can leave one cell's modulus a fifth too high. The moduli are Voigt's averages, an upper bound. Neighbours are counted within 1.32 times the cation's usual distance to its three nearest anions, and their means are over the cations. The mean bond length averages each kind of bond's median. The formation energy is from the elements' crystals and molecules, whose runs had their own cutoff and k-meshes, with no correction. The electrons' responses are plain r²SCAN's. The spectrum is of independent electrons on a finer mesh, with the empty bands raised by HSE06's shift. Tauc's line is fitted where α is 30,000 to 200,000 per cm, and no gap is given where it ends well below the cells' lowest transitions. The index is at 633 nm, from ε∞ in a finite field, with that spectrum's dispersion.", "check_against_measurements": {"summary": "Against measurements on dense films and bulk glasses of oxides and oxynitrides, this method's mean error, and its root-mean-square error in a change, were: density 1% low and 5% (45 cases); Young's modulus 18% low and 21% (29 cases); index 1% high and 3% (34 cases); dielectric constant κ 3% low and 37% (76 cases); Tauc gap 13% low and 23% (31 cases, and 1 with no value). Over amorphous materials of all sorts, they were 1% high and 2% for 50 bond lengths, and 1% high and 13% for 53 coordination numbers. No formation energy or thermal conductivity was compared.", "properties": {"density": {"bar": "met", "least_change_taken_as_resolved": "12%"}, "Young's modulus": {"bar": "missed, with an error in a change of 21% (23% among films), against a bar of 11% and 64% for predicting no change", "least_change_taken_as_resolved": "26%"}, "refractive index": {"bar": "missed, with an error in a change of 4.1% among films, against a bar of 3.5% and 19% for predicting no change", "least_change_taken_as_resolved": "7%"}, "dielectric constant κ": {"bar": "missed, with an error in a change of 37% (45% among films), against a bar of 15% and 90% for predicting no change", "least_change_taken_as_resolved": "57%"}, "Tauc gap": {"bar": "missed, with an error in a change of 23%, against a bar of 9% and 39% for predicting no change", "least_change_taken_as_resolved": "26%"}, "mean bond length": {"bar": "missed, with an error in a change of 2.7% among films, against a bar of 2% and 22% for predicting no change", "least_change_taken_as_resolved": "4%"}, "mean coordination number": {"bar": "missed, with an error in a change of 13% (15% among films), against a bar of 10% and 69% for predicting no change", "least_change_taken_as_resolved": "17%"}}}, "atoms_in_the_cell": {"O": 65, "Si": 22, "Y": 14}, "density_g_per_cm3": 3.636, "youngs_modulus_gpa": 94.452, "mean_coordination": 5.111, "mean_bond_length_angstrom": 1.986, "formation_energy_ev_per_atom": -3.318, "static_dielectric_constant": 9.301, "refractive_index": 1.709, "tauc_gap_ev": 6.465, "bulk_modulus_gpa": 69.176, "shear_modulus_gpa": 37.115, "electronic_dielectric_constant": 2.872, "hse06_gap_between_levels_at_gamma_ev": 5.649, "failures": [], "structure_from_the_learned_potential": {"cubic_cell_side_angstrom": 11.016, "positions_angstrom": {"O": [[10.739, 3.654, 7.287], [6.984, 0.154, 9.129], [9.52, 8.278, 6.769], [6.139, 4.14, 5.837], [4.334, 5.197, 10.713], [2.573, 7.404, 7.428], [10.941, 6.132, 8.007], [10.764, 1.162, 3.848], [2.842, 7.153, 2.727], [1.494, 1.214, 5.962], [5.445, 7.636, 3.23], [4.531, 7.739, 0.419], [6.655, 8.78, 8.293], [3.705, 9.914, 3.824], [2.089, 4.589, 7.469], [3.627, 2.742, 1.372], [1.724, 0.277, 8.18], [9.355, 10.729, 1.659], [1.182, 3.246, 4.301], [3.193, 9.386, 9.266], [4.946, 6.837, 8.829], [6.782, 0.399, 0.786], [0.69, 8.574, 8.733], [6.903, 8.911, 10.899], [9.337, 6.626, 0.262], [8.529, 4.954, 6.686], [0.607, 4.2, 9.693], [4.037, 5.495, 4.402], [0.817, 6.632, 4.395], [7.667, 1.415, 2.883], [3.194, 10.25, 6.425], [1.417, 4.968, 2.38], [5.275, 2.937, 3.6], [1.625, 10.253, 2.24], [8.849, 3.508, 3.989], [6.403, 6.57, 6.718], [8.683, 3.644, 9.017], [7.227, 4.384, 1.937], [6.182, 1.502, 5.689], [8.68, 2.246, 6.854], [6.002, 3.312, 10.536], [7.653, 6.437, 9.129], [1.145, 2.603, 0.664], [3.236, 2.979, 9.891], [5.599, 9.435, 5.606], [10.662, 1.699, 9.713], [3.672, 7.774, 5.211], [0.283, 7.372, 1.944], [10.584, 10.821, 7.015], [9.794, 3.544, 0.547], [4.215, 0.199, 1.768], [8.1, 10.687, 6.715], [2.517, 1.284, 3.549], [7.049, 9.909, 2.836], [7.529, 5.825, 4.38], [9.505, 5.468, 2.612], [4.196, 0.79, 8.466], [3.854, 2.994, 5.703], [0.971, 9.521, 5.554], [4.663, 4.081, 8.217], [8.978, 9.627, 9.381], [2.645, 0.656, 10.628], [2.535, 6.947, 9.936], [8.959, 7.987, 2.718], [9.237, 9.945, 4.695]], "Si": [[3.996, 9.388, 5.311], [7.36, 9.664, 9.606], [2.986, 10.985, 9.185], [0.619, 4.702, 8.149], [5.396, 2.812, 5.198], [4.099, 6.741, 10.338], [10.95, 2.987, 10.564], [8.128, 4.732, 3.222], [6.476, 7.161, 8.33], [9.439, 9.833, 6.324], [9.71, 6.913, 1.806], [2.674, 2.179, 0.206], [2.979, 10.901, 2.751], [4.066, 7.008, 3.786], [1.356, 10.701, 6.635], [1.171, 1.647, 4.438], [1.352, 6.506, 2.888], [7.834, 0.066, 1.966], [4.659, 3.879, 9.821], [7.19, 5.33, 5.924], [9.119, 3.652, 7.478], [2.213, 8.113, 8.853]], "Y": [[9.128, 0.784, 8.606], [0.63, 7.498, 6.309], [2.898, 2.464, 7.557], [7.969, 4.701, 10.745], [5.864, 2.204, 1.583], [3.155, 3.698, 3.372], [10.731, 3.495, 2.613], [8.492, 1.317, 4.872], [5.439, 9.367, 1.394], [3.918, 5.719, 6.81], [5.884, 10.906, 7.224], [7.305, 8.389, 4.226], [9.777, 7.61, 9.22], [10.691, 9.748, 2.955]]}}, "structure_relaxed_by_dft": {"cubic_cell_side_angstrom": 10.985, "positions_angstrom": {"O": [[10.718, 3.632, 7.269], [6.978, 0.163, 9.116], [9.477, 8.239, 6.725], [6.13, 4.133, 5.819], [4.336, 5.169, 10.681], [2.559, 7.373, 7.399], [10.906, 6.114, 7.984], [10.733, 1.168, 3.834], [2.85, 7.132, 2.701], [1.489, 1.208, 5.953], [5.45, 7.627, 3.222], [4.525, 7.704, 0.426], [6.627, 8.764, 8.281], [3.71, 9.907, 3.825], [2.092, 4.573, 7.459], [3.612, 2.741, 1.371], [1.711, 0.268, 8.166], [9.347, 10.689, 1.624], [1.178, 3.259, 4.313], [3.19, 9.343, 9.243], [4.913, 6.813, 8.799], [6.763, 0.373, 0.77], [0.681, 8.563, 8.703], [6.906, 8.864, 10.884], [9.3, 6.614, 0.259], [8.523, 4.956, 6.654], [0.601, 4.194, 9.684], [4.05, 5.475, 4.381], [0.817, 6.604, 4.358], [7.674, 1.43, 2.84], [3.146, 10.204, 6.414], [1.417, 4.944, 2.349], [5.262, 2.927, 3.582], [1.64, 10.223, 2.229], [8.804, 3.512, 3.994], [6.384, 6.565, 6.701], [8.669, 3.655, 8.997], [7.185, 4.403, 1.935], [6.17, 1.496, 5.661], [8.646, 2.239, 6.834], [5.983, 3.273, 10.505], [7.616, 6.415, 9.11], [1.126, 2.587, 0.682], [3.212, 2.967, 9.859], [5.578, 9.41, 5.622], [10.64, 1.684, 9.694], [3.657, 7.746, 5.186], [0.295, 7.355, 1.909], [10.56, 10.78, 6.996], [9.746, 3.53, 0.562], [4.225, 0.219, 1.766], [8.075, 10.649, 6.698], [2.508, 1.296, 3.539], [7.038, 9.905, 2.851], [7.502, 5.838, 4.367], [9.482, 5.459, 2.608], [4.182, 0.784, 8.455], [3.838, 2.992, 5.689], [0.946, 9.489, 5.509], [4.664, 4.042, 8.179], [8.962, 9.596, 9.348], [2.627, 0.645, 10.612], [2.51, 6.914, 9.917], [8.949, 7.975, 2.727], [9.207, 9.933, 4.67]], "Si": [[3.979, 9.357, 5.308], [7.345, 9.637, 9.594], [2.97, 10.942, 9.172], [0.621, 4.686, 8.137], [5.38, 2.81, 5.181], [4.079, 6.711, 10.31], [10.907, 2.978, 10.548], [8.093, 4.738, 3.216], [6.443, 7.144, 8.31], [9.413, 9.8, 6.295], [9.687, 6.901, 1.8], [2.653, 2.173, 0.213], [2.986, 10.887, 2.746], [4.073, 6.986, 3.765], [1.347, 10.656, 6.616], [1.167, 1.658, 4.435], [1.358, 6.485, 2.849], [7.828, 0.064, 1.946], [4.647, 3.848, 9.785], [7.173, 5.33, 5.907], [9.094, 3.647, 7.453], [2.198, 8.079, 8.827]], "Y": [[9.118, 0.781, 8.577], [0.612, 7.458, 6.268], [2.876, 2.447, 7.534], [7.917, 4.694, 10.723], [5.838, 2.176, 1.569], [3.144, 3.698, 3.355], [10.69, 3.48, 2.617], [8.454, 1.318, 4.849], [5.428, 9.332, 1.402], [3.909, 5.686, 6.774], [5.877, 10.902, 7.22], [7.305, 8.382, 4.239], [9.743, 7.579, 9.197], [10.679, 9.738, 2.945]]}}, "run_times": ["melt and quench on the learned potential PET-MAD-S 1.6 (with VASP's single points, to correct its pressure), 6 runs (101 to 104 atoms): 5,848 to 7,260 s each on 4 vCPUs (AMD EPYC).", "r²SCAN+rVV10 relaxation in VASP, 6 runs (101 to 104 atoms): 310 to 697 s each on 16 vCPUs (AMD EPYC, Intel Xeon).", "r²SCAN response to a field in VASP, 4 runs (101 to 104 atoms): 785 to 3,146 s each on 16 vCPUs (AMD EPYC, Intel Xeon).", "r²SCAN+rVV10 force constants in VASP, 4 runs (101 to 104 atoms): 428 to 720 s each on 16 vCPUs (AMD EPYC, Intel Xeon).", "r²SCAN+rVV10 elastic constants in VASP, 6 runs (101 to 104 atoms): 620 to 1,858 s each on 16 vCPUs (AMD EPYC, Intel Xeon).", "HSE06 levels in VASP, 4 runs (101 to 104 atoms): 179 to 413 s each on 16 vCPUs (AMD EPYC, Intel Xeon).", "r²SCAN optical spectrum in VASP, 4 runs (101 to 104 atoms): 602 to 915 s each on 16 vCPUs (AMD EPYC, Intel Xeon).", "r²SCAN response to a field in VASP (again, by damped steps, as the Born charges had missed their sum rule) (104 atoms): 1,609 s on 16 vCPUs (Intel Xeon)."]}